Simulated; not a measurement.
{"material": "amorphous SiO₂/largely crystalline HfO₂ with an oxide layer of 50% Ce and 50% Sc", "family": "dipole layers between amorphous silica and largely crystalline hafnia", "design": {"dopant": "Sc", "codopant": "Ce", "share": 50}, "added_cations_1e14_per_cm2": {"Ce": 3.63, "Sc": 3.63}, "method": "Learned potentials made this structure. NEP89 quenched the two films, and PET-MAD relaxed them, and then, with every mass set to 25 u, melted the middle of the stack at 5000 K, held it at 3200 K for 4.5 ps, cooled it to 1400 K in 9 ps and then to 100 K, and relaxed it. r²SCAN at 500 eV (PAW, Γ point, dipole correction) then relaxed it for up to 12 steps, towards 0.12 eV/Å. Atoms tagged 0 stayed where the potentials put them, and those tagged 2 moved as one body. The undoped stacks' and crystalline oxides' values were calculated beforehand in the DFT code, with the same PAW files. A threshold shift is the vacuum step of a blank, which is the same stack with a layer of HfO₂, less this stack's.", "check_against_measurements": "This method missed its check: for six elements, differences between mean shifts were 0.32 V off, where 0.25 was allowed and predicting no change gives 0.44. That supports a large change's direction, and not its size. The other quantities are unchecked. No measured shift was compared for Ce. Measured with Sc alone, in other stacks: −0.05 V for a whole film of its oxide, with fixed charge taken out (Adachi et al., ECS Transactions 11(4), 157, 2007).", "limits": "There is no silicon channel, gate metal or fixed charge, and the layer was put at the interface by hand. The potentials have no explicit long-range electrostatics. PET-MAD's energies favour large dipoles more than r²SCAN's do, so it probably exaggerates differences between layers. The slab's free faces can set its gap. The melt's height is fixed by an assumed volume for each oxide, which the added thickness mostly repeats.", "note": "This is one small glass. Its step scatters from glass to glass by 0.6 to 1.2 V, depending on the layer, so only the mean of many is a prediction. A state's shares are as the DFT code divides it among the atoms, and another division would give other shares.", "zero_of_the_shifts": "The blank only adds HfO₂ to HfO₂, which should shift nothing, yet its vacuum step lies 0.26 ± 0.05 V from that of the stack with no layer, for an unknown cause. So the zero of these shifts is unsure by about that much, and those from the blank were mostly more negative than the measured ones.", "threshold_shift_of_all_cells_V": {"mean": -0.417, "standard_error": 0.062, "cells": 126, "mean_from_the_stack_with_no_layer": -0.152}, "r2SCAN": {"vacuum_step_hafnia_less_silica_eV": 0.356, "slab_gap_eV": 0.545, "highest_filled_state_shares": {"O": 0.95, "Si": 0.0, "Hf": 0.04, "Sc": 0.0, "Ce": 0.0}, "lowest_empty_state_shares": {"O": 0.03, "Si": 0.0, "Hf": 0.0, "Sc": 0.0, "Ce": 0.96}, "threshold_shift_V": -1.876, "largest_force_left_eV_per_angstrom": 0.085, "dopants": {"Ce": {"effective_coordination_number": 5.09, "oxygen_bond_angstrom": 2.254, "share_of_its_oxygens_on_Si": 0.32, "share_of_its_oxygens_on_Hf": 0.74}, "Sc": {"effective_coordination_number": 5.09, "oxygen_bond_angstrom": 2.077, "share_of_its_oxygens_on_Si": 0.43, "share_of_its_oxygens_on_Hf": 0.76}}, "Si_O_Si_bridges": 40, "oxygens_on_one_Si": 17, "O_O_bonds": 0}, "structure_from_the_learned_potentials": {"cell_angstrom": [10.5, 10.5, 29.0], "elements": "O Si O Si O O O Si O O Si Si O O Si Si O Si O Si O O O O O O Si O O Si Si O Si O O O O O O O O O Si O Si Si Si Si O O O O O O O O Si Si O O O O Si Si O O Si O O O O Si O O Hf O Hf O O O O O O O Hf Hf O Hf O O O O O O O O O O O Hf O Hf O O O Hf Hf O Hf O Hf O O O O Hf O O O O O Hf Hf Hf O Hf O Hf O O O O O Hf Hf O Hf Hf Hf O Hf O Hf O O Sc O O O O Ce O O O O O O Ce Sc Ce O Sc Sc Ce O O", "tags": "1001101011100111000101100011100111001000000110010111100010001011001111101211211111111112221221112222222121112221222121212221111122212112222111221111111111111111111111", "positions_angstrom": [[5.037, 2.46, 13.813], [8.084, 5.656, 6.519], [2.458, 1.23, 7.715], [2.758, 10.476, 10.996], [4.085, 6.548, 9.932], [4.621, 7.228, 5.424], [2.821, 2.999, 9.667], [8.967, 0.831, 7.103], [6.026, 10.291, 13.018], [5.94, 8.275, 10.485], [4.231, 2.515, 10.355], [7.81, 8.662, 6.72], [7.625, 8.585, 8.353], [9.004, 7.336, 10.614], [4.374, 7.916, 10.778], [6.708, 9.325, 9.53], [8.011, 5.58, 8.147], [2.859, 3.557, 5.686], [8.404, 7.239, 6.192], [7.516, 10.41, 12.286], [5.014, 1.647, 7.161], [10.09, 9.636, 10.923], [7.006, 6.385, 12.313], [6.356, 9.006, 6.088], [0.539, 3.223, 7.883], [4.599, 8.04, 7.887], [5.346, 3.743, 12.847], [8.535, 4.91, 10.593], [0.262, 1.817, 14.74], [5.016, 5.669, 5.838], [3.93, 6.607, 8.313], [7.41, 10.342, 10.62], [1.217, 7.394, 9.12], [1.224, 7.351, 10.769], [9.648, 1.973, 6.154], [4.716, 5.544, 7.416], [1.491, 0.637, 10.176], [10.43, 6.488, 8.871], [6.643, 5.344, 5.754], [5.637, 10.237, 8.677], [2.336, 6.854, 8.071], [2.965, 3.714, 7.297], [6.07, 1.26, 8.308], [9.248, 5.185, 13.183], [10.299, 8.045, 11.33], [10.417, 3.417, 6.364], [4.815, 8.59, 6.358], [10.498, 5.096, 17.458], [9.85, 0.458, 8.397], [0.198, 3.471, 16.86], [10.317, 4.442, 19.016], [3.89, 1.113, 11.097], [3.416, 9.148, 10.299], [3.967, 4.629, 5.091], [7.546, 1.38, 7.661], [0.984, 8.976, 8.963], [3.324, 5.352, 14.597], [3.644, 0.997, 6.573], [3.87, 9.921, 6.143], [9.304, 4.615, 6.134], [4.605, 4.998, 13.61], [1.226, 3.705, 5.382], [8.952, 6.06, 9.497], [7.968, 5.116, 12.161], [8.76, 9.914, 6.315], [3.258, 1.998, 5.326], [0.262, 10.262, 9.557], [4.13, 5.93, 15.886], [4.58, 3.632, 11.439], [8.126, 8.986, 12.85], [5.613, 2.276, 9.503], [2.073, 2.758, 8.249], [8.705, 0.394, 15.653], [3.146, 9.057, 22.087], [4.982, 0.608, 14.627], [3.925, 5.817, 19.141], [1.394, 7.942, 22.373], [9.501, 0.052, 19.148], [4.246, 8.971, 14.795], [4.91, 2.717, 20.217], [3.194, 0.918, 15.57], [1.226, 0.998, 17.435], [5.21, 8.039, 20.111], [1.034, 8.642, 17.778], [2.294, 9.889, 16.902], [3.24, 2.14, 19.337], [3.611, 8.354, 17.709], [10.145, 0.03, 23.476], [8.394, 4.127, 23.902], [4.892, 4.126, 23.909], [9.558, 6.513, 18.21], [8.396, 1.321, 23.851], [1.397, 9.381, 23.9], [1.133, 7.656, 20.108], [5.881, 9.44, 17.125], [1.507, 2.535, 20.155], [10.144, 9.057, 22.086], [8.393, 9.379, 23.902], [4.894, 6.57, 23.852], [3.146, 5.277, 23.478], [10.142, 1.28, 21.891], [3.146, 0.026, 23.478], [1.391, 6.571, 23.845], [8.536, 2.672, 20.307], [1.39, 1.322, 23.848], [9.93, 8.649, 19.036], [9.229, 5.716, 20.125], [9.46, 7.922, 15.138], [6.645, 0.028, 23.478], [3.147, 3.807, 22.087], [8.393, 2.691, 22.376], [8.575, 7.664, 20.244], [6.64, 3.808, 22.088], [3.146, 1.28, 21.896], [4.895, 9.378, 23.905], [2.652, 8.444, 13.658], [6.639, 6.531, 21.896], [1.517, 9.258, 15.11], [6.642, 9.059, 22.086], [3.437, 0.228, 18.747], [10.144, 6.529, 21.892], [8.393, 7.942, 22.376], [6.643, 5.276, 23.48], [1.759, 2.428, 15.986], [5.912, 3.964, 18.115], [8.246, 7.126, 16.541], [2.649, 3.939, 14.982], [2.383, 6.993, 18.677], [1.397, 4.129, 23.902], [3.146, 6.53, 21.894], [4.898, 1.321, 23.854], [8.508, 8.808, 17.547], [8.396, 6.568, 23.846], [6.812, 2.643, 19.374], [5.823, 6.166, 19.486], [10.146, 3.805, 22.087], [4.894, 7.94, 22.377], [1.396, 2.691, 22.374], [10.145, 5.277, 23.475], [7.461, 4.971, 19.825], [5.091, 9.626, 18.903], [8.182, 2.185, 17.74], [4.894, 2.69, 22.378], [6.643, 1.282, 21.894], [6.38, 0.658, 19.036], [7.573, 0.19, 17.325], [0.215, 7.986, 12.906], [3.27, 2.924, 17.528], [9.607, 5.485, 16.044], [6.105, 1.365, 16.014], [9.862, 9.997, 14.18], [7.177, 3.963, 15.51], [4.258, 7.761, 12.384], [6.955, 3.867, 12.587], [2.177, 6.419, 14.084], [2.319, 10.013, 12.485], [8.506, 0.994, 12.943], [5.204, 3.604, 16.27], [5.128, 7.669, 16.319], [8.791, 2.722, 15.329], [6.742, 7.435, 15.139], [10.382, 6.388, 14.253], [6.377, 7.924, 13.214], [10.173, 2.027, 19.018], [1.466, 5.792, 17.421], [6.446, 6.783, 17.715]]}, "structure_after_r2SCAN": {"cell_angstrom": [10.5, 10.5, 29.0], "elements": "O Si O Si O O O Si O O Si Si O O Si Si O Si O Si O O O O O O Si O O Si Si O Si O O O O O O O O O Si O Si Si Si Si O O O O O O O O Si Si O O O O Si Si O O Si O O O O Si O O Hf O Hf O O O O O O O Hf Hf O Hf O O O O O O O O O O O Hf O Hf O O O Hf Hf O Hf O Hf O O O O Hf O O O O O Hf Hf Hf O Hf O Hf O O O O O Hf Hf O Hf Hf Hf O Hf O Hf O O Sc O O O O Ce O O O O O O Ce Sc Ce O Sc Sc Ce O O", "tags": "1001101011100111000101100011100111001000000110010111100010001011001111101211211111111112221221112222222121112221222121212221111122212112222111221111111111111111111111", "positions_angstrom": [[4.945, 2.323, 13.695], [8.084, 5.656, 6.519], [2.458, 1.23, 7.715], [2.758, 10.448, 10.978], [4.085, 6.516, 9.918], [4.621, 7.228, 5.424], [2.798, 2.989, 9.665], [8.967, 0.831, 7.103], [5.912, 10.135, 12.935], [5.921, 8.252, 10.465], [4.216, 2.499, 10.332], [7.81, 8.662, 6.72], [7.625, 8.585, 8.353], [8.983, 7.288, 10.608], [4.356, 7.891, 10.754], [6.695, 9.315, 9.524], [8.011, 5.58, 8.147], [2.859, 3.557, 5.686], [8.404, 7.239, 6.192], [7.418, 10.349, 12.278], [5.014, 1.647, 7.161], [10.062, 9.606, 10.909], [6.947, 6.275, 12.19], [6.356, 9.006, 6.088], [0.539, 3.223, 7.883], [4.599, 8.04, 7.887], [5.295, 3.651, 12.813], [8.535, 4.836, 10.529], [0.08, 1.563, 14.625], [5.016, 5.669, 5.838], [3.93, 6.607, 8.313], [7.387, 10.331, 10.61], [1.216, 7.394, 9.114], [1.218, 7.347, 10.761], [9.648, 1.973, 6.154], [4.716, 5.544, 7.416], [1.479, 0.616, 10.186], [10.43, 6.488, 8.871], [6.643, 5.344, 5.754], [5.637, 10.237, 8.677], [2.336, 6.854, 8.071], [2.965, 3.714, 7.297], [6.07, 1.26, 8.308], [9.192, 5.07, 13.08], [10.27, 8.015, 11.308], [10.417, 3.417, 6.364], [4.815, 8.59, 6.358], [10.302, 4.907, 17.301], [9.85, 0.458, 8.397], [-0.008, 3.293, 16.663], [10.107, 4.219, 18.832], [3.896, 1.08, 11.044], [3.405, 9.121, 10.263], [3.967, 4.629, 5.091], [7.546, 1.38, 7.661], [0.984, 8.976, 8.963], [3.189, 5.204, 14.52], [3.644, 0.997, 6.573], [3.87, 9.921, 6.143], [9.304, 4.615, 6.134], [4.552, 4.87, 13.627], [1.226, 3.705, 5.382], [8.955, 6.027, 9.488], [7.912, 5.006, 12.076], [8.76, 9.914, 6.315], [3.258, 1.998, 5.326], [0.249, 10.254, 9.562], [3.917, 5.764, 15.853], [4.526, 3.632, 11.402], [8.065, 8.922, 12.783], [5.607, 2.283, 9.49], [2.073, 2.758, 8.249], [8.518, 0.246, 15.611], [2.87, 8.829, 21.897], [4.776, 0.452, 14.494], [3.733, 5.632, 18.98], [1.118, 7.715, 22.183], [9.16, -0.172, 18.895], [4.068, 8.854, 14.757], [4.651, 2.532, 20.035], [2.991, 0.789, 15.416], [1.035, 0.858, 17.312], [4.975, 7.833, 19.941], [0.839, 8.512, 17.662], [2.121, 9.735, 16.826], [2.983, 1.961, 19.192], [3.414, 8.193, 17.589], [9.869, -0.198, 23.286], [8.118, 3.9, 23.712], [4.616, 3.899, 23.719], [9.364, 6.294, 18.047], [8.12, 1.094, 23.661], [1.121, 9.154, 23.709], [0.874, 7.39, 19.927], [5.751, 9.211, 17.092], [1.236, 2.334, 19.984], [9.868, 8.83, 21.896], [8.117, 9.152, 23.712], [4.618, 6.342, 23.662], [2.87, 5.049, 23.288], [9.866, 1.052, 21.701], [2.87, -0.201, 23.288], [1.115, 6.344, 23.654], [8.297, 2.446, 20.129], [1.114, 1.095, 23.658], [9.69, 8.424, 18.881], [9.022, 5.481, 19.96], [9.276, 7.722, 14.992], [6.369, -0.2, 23.288], [2.871, 3.58, 21.897], [8.117, 2.464, 22.186], [8.309, 7.416, 20.041], [6.364, 3.581, 21.898], [2.87, 1.053, 21.706], [4.619, 9.151, 23.715], [2.525, 8.324, 13.568], [6.363, 6.303, 21.706], [1.349, 9.106, 15.009], [6.366, 8.831, 21.896], [3.241, 0.072, 18.579], [9.868, 6.302, 21.701], [8.117, 7.715, 22.185], [6.367, 5.049, 23.29], [1.579, 2.263, 15.846], [5.668, 3.79, 17.966], [8.04, 6.876, 16.381], [2.494, 3.778, 14.823], [2.193, 6.794, 18.528], [1.121, 3.902, 23.711], [2.87, 6.303, 21.704], [4.622, 1.094, 23.664], [8.337, 8.551, 17.353], [8.12, 6.341, 23.656], [6.568, 2.478, 19.233], [5.63, 5.968, 19.354], [9.87, 3.578, 21.896], [4.618, 7.713, 22.187], [1.12, 2.464, 22.184], [9.869, 5.05, 23.285], [7.253, 4.735, 19.66], [4.886, 9.461, 18.806], [7.961, 2.041, 17.573], [4.618, 2.463, 22.188], [6.367, 1.055, 21.704], [6.175, 0.492, 18.911], [7.439, -0.053, 17.316], [0.184, 7.928, 12.876], [3.054, 2.763, 17.378], [9.415, 5.287, 15.882], [5.847, 1.167, 15.913], [9.744, 9.84, 14.197], [6.983, 3.775, 15.381], [4.21, 7.686, 12.344], [6.9, 3.761, 12.512], [2.087, 6.279, 13.952], [2.356, 9.98, 12.471], [8.327, 0.96, 12.996], [4.983, 3.411, 16.14], [4.951, 7.503, 16.236], [8.578, 2.502, 15.235], [6.545, 7.283, 15.009], [10.297, 6.243, 14.185], [6.315, 7.811, 13.109], [9.928, 1.829, 18.862], [1.268, 5.616, 17.245], [6.277, 6.546, 17.564]]}, "run_times": ["melt and quench of 2 cells with the learned potential PET-MAD, 64 runs (166 atoms): 2,159 to 4,455 s each on 4 vCPUs (AMD EPYC, Intel Xeon).", "r²SCAN relaxation, 127 runs (166 atoms): 387 to 5,953 s each on 16 vCPUs (AMD EPYC, Intel Xeon).", "HSE06 single point, 4 runs (166 atoms): 468 to 1,099 s each on 16 vCPUs (AMD EPYC, Intel Xeon)."]}